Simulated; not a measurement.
{"formula": "Na3La2NdTe6", "space_group": "C2/m", "property": "refractive index and optical absorption", "method": {"name": "r²SCAN+rVV10 by independent particles, moved to HSE06's gap, without excitons, local fields, phonons or spin–orbit coupling", "program": "our DFT code", "known_error": "We have no test with 4f electrons held in the core, and in our tests on 54 other crystals with direct gaps over 1.2 eV, it missed the refractive index measured below the gap by 3% on average."}, "notes": ["The onsets share the error of HSE06's gap. In our tests on six semiconductors with 4f electrons in the core, HSE06's gap was narrower than the measured one, mostly an edge of absorption, by 0.35 eV on average and by up to 0.6.", "Coordinates of k are in the reciprocal axes of the conventional cell.", "The remaining notes are on the crystal's structure and ground state.", "Nd is calculated as trivalent, with its 4f electrons held in the core, so their moment and levels are left out. Its PAW file is pslibrary's, regenerated with an added f projector that was set by agreement with VASP.", "The gap in r²SCAN+rVV10 is typically 20 to 30% too narrow, by our tests.", "With spin–orbit coupling a gap in r²SCAN+rVV10 is usually too narrow, so it needn't be nearer the real one than the gap without.", "The ground state's values with spin–orbit coupling are our DFT code's without it, plus the changes that VASP finds in r²SCAN, since our DFT code can't add it with our PAW files that hold 4f electrons in the core."], "caution": "Some of these results are doubtful; see the notes after them.", "values": {"refractive_index_at_long_wavelengths": 2.6, "electronic_permittivity": 6.76, "refractive_index_at_589_nm": 2.95, "refractive_index_at_589_nm_by_polarisation": {"perpendicular to the ab plane": 2.79, "along b": 3.03, "along a": 3.03}, "birefringence_at_long_wavelengths": 0.146, "birefringence_at_589_nm": 0.238, "abbe_number": null, "onset_of_direct_absorption_at_1_per_μm_eV": 2.73, "onset_above_band_gap_eV": 0.79, "onset_of_direct_absorption_at_10_per_μm_eV": 2.78, "direct_absorption_at_589_nm_per_μm": 0, "efficiency_of_an_ideal_solar_cell_0.5_μm_thick_by_direct_absorption_percent": 5.9}, "structure": {"cell": {"a": 7.939, "b": 13.748, "c": 7.867, "beta": 109.65}, "sites": [["Na", "2a", 0, 0, 0], ["Na", "4g", 0, 0.3327, 0], ["La", "4h", 0, 0.1666, 0.5], ["Nd", "2d", 0, 0.5, 0.5], ["Te", "4i", 0.2525, 0, 0.7448], ["Te", "8j", 0.2463, 0.3354, 0.7451]], "relaxed_in": "r²SCAN+rVV10", "starting_structure": "a calculated one from the Alexandria database"}, "ground_state": {"method": "r²SCAN+rVV10", "program": "our DFT code", "energy_above_hull_meV_per_atom": 0, "magnetic_order_without_4f_moments": "none"}, "notes_on_the_results": {"notes": ["Every transition is moved up by 0.33 eV, which makes the least direct gap 2.34 eV, as in HSE06. The band gap in HSE06 is 1.93 eV, and without phonons nothing is absorbed between the two.", "The transition across r²SCAN+rVV10's least direct gap, at a point near k = (0, 0.78, 0), is forbidden or nearly so: its Kane energy 2|p|²/m is under 0.01 eV. The first transition at that point whose mean Kane energy is 1 eV or more lies 0.46 eV higher.", "Direct absorption that is under 1 per μm, but can still matter in a thick piece, begins at the least direct gap of 2.34 eV.", "The polarisations' onsets lie close together: their spread, from where one reaches 1 per μm to where all do, is 0.01 eV.", "Up to 9 eV, the mean ε₂, smoothed by 0.1 eV, has peaks of 12 at 3.1 eV and 11 at 5.4 eV.", "The mean index rises by 0.4832 from 656 to 486 nm, for an Abbe number of 4.0, which doesn't count, since the crystal absorbs at or near those wavelengths.", "Sunlight (AM1.5G) offers 16.1 mA/cm² above the band gap of 1.93 eV, of which a film 500 nm thick on a mirror, with no reflection at its front, absorbs 4.0 by direct transitions. With only the radiative loss of a perfect absorber with that gap, a film's efficiency would be 5.9%. With so indirect a gap a real film also absorbs with a phonon's help, as silicon does, and could be far more efficient.", "If p, d or f levels of Te form a band edge, spin–orbit coupling mixes them, which can brighten a weak or forbidden transition, though not one that parity forbids. The 4f electrons of Nd are held in the core, so every transition from or to them is missing, and the real crystal can absorb light below these onsets. r²SCAN+rVV10 misplaces the f levels of La, so the transitions from or to them are unreliable.", "Spin–orbit coupling, which is left out, narrows the least direct gap by an estimated 0.12 eV, and may move the onsets by as much.", "The remaining notes are on the crystal's structure and ground state.", "The ground state's band edges weren't searched for again with spin–orbit coupling, so its gap with that may be too wide."]}, "run_times": {"this_property": ["Our DFT code, HSE06 single point with band energies (12 atoms, 3×3×3 k-mesh, bands at 8 k-points): 2.4 min on 16 vCPUs (AMD EPYC).", "Our DFT code, r²SCAN+rVV10 single point with independent-particle optics (12 atoms, 36 k-points, 177 bands, k·p interpolation between the k-points): 5.0 min on 4 vCPUs (Intel Xeon).", "Our DFT code, r²SCAN+rVV10 single point with independent-particle optics (12 atoms, 36 k-points, 1 k-point for the optics, 54 empty bands): 94 s on 4 vCPUs (Intel Xeon).", "Together these used 65 vCPU-minutes."]}}